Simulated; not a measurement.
{"formula": "MnCoSb", "space_group": "Fm-3m", "property": "magnetic ground state among collinear orders", "method": {"name": "r²SCAN", "program": "dft", "known_error": "On metals of V to Ni other than oxides and halides in our tests, it told rightly whether a magnet has a net moment or is an antiferromagnet in 82 of 96, made strong magnets' net moments 14% too large on average, and gave moments to 13 of 22 that have no magnetic order. Its competing phases and elements may have used one too. Put on one zero, their energies agreed within 0.13 meV per atom in nine of ten, but about one magnetic run in fifty ended in another state."}, "notes": ["The moments are spins alone, and a site's is that within a sphere whose radius is about 0.4 of its atom's shortest bond.", "A label such as Mn1 counts that element's sites, in the structure's order.", "The values with spin–orbit coupling rest on a further run, with no atom moved and the spins started along c. All the others leave it out.", "The polarisation is averaged over about 0.1 eV.", "Moments that are too large can reverse the polarisation's sign, as they do in iron.", "In our tests r²SCAN made most magnetic metals' net moments too large, a few by over half. A weak moment can be several times too large, and even a large one may not be real.", "r²SCAN's large moments on Mn made several metals' volumes over 5% too large in our tests."], "caution": "Some of these results are doubtful; see the notes after them.", "structure": {"cell": {"a": 11.673}, "sites": [["Mn", "4a", 0, 0, 0], ["Mn", "4b", 0.5, 0.5, 0.5], ["Mn", "24d", 0, 0.25, 0.25], ["Co", "32f", 0.1222, 0.1222, 0.1222], ["Sb", "8c", 0.25, 0.25, 0.25], ["Sb", "24e", 0.2579, 0, 0]], "relaxed_in": "r²SCAN", "starting_structure": "a calculated one from the Open Quantum Materials Database"}, "values": {"magnetic_order": "ferrimagnetic", "kind_of_order_is_decided_in_this_method": true, "net_moment_μB_per_formula_unit": 3.67, "magnetisation_T": 0.86, "site_moments_μB": {"Mn1": 3.27, "Mn2": -3.91, "Mn3": 3.81, "Co": 0.88, "Sb1": -0.05}, "spin_polarisation_at_fermi_level_percent": 38, "with_spin_orbit": {"sizes_of_spin_moments_μB": {"Mn": {"from": 3.28, "to": 3.92}, "Co": 0.87}, "net_spin_moment_μB_per_formula_unit": 3.65}, "without_it_on_the_same_k_points": {"sizes_of_spin_moments_μB": {"Mn": {"from": 3.28, "to": 3.92}, "Co": 0.87}, "net_spin_moment_μB_per_formula_unit": 3.65}, "list_of_orders": [{"order": "the ground state's order (spins opposed in none of the Mn1–Mn3 pairs at 4.13 Å and all of the Mn2–Mn3 pairs at 4.13 Å)", "energy_meV_per_magnetic_atom": -3.5}, {"order": "parallel spins", "energy_meV_per_magnetic_atom": 0}, {"order": "spins opposed in 1/6 of the Mn1–Mn3 pairs at 4.13 Å and 5/6 of the Mn2–Mn3 pairs at 4.13 Å", "energy_meV_per_magnetic_atom": 26}, {"order": "spins opposed in all of the Mn1–Mn3 pairs at 4.13 Å and all of the Mn2–Mn3 pairs at 4.13 Å", "energy_meV_per_magnetic_atom": 27}]}, "measured": ["Measured: saturation moment per atom 1.27 μB (Fm-3m superstructure of C1b, stoichiometric bulk sample).", "Measured: saturation moment per atom 1.333 μB (magnetization)."], "ground_state": {"method": "r²SCAN", "program": "dft", "energy_above_hull_meV_per_atom": 0}, "notes_on_the_results": {"notes": ["By their coarse meshes of k-points, the list's energies can be several meV off.", "Spins are parallel out to 4.03 Å, and opposed in all of the Mn2–Mn3 pairs at 4.13 Å and in none of the Mn3–Mn3 pairs at 4.13 Å.", "This is the lowest state found from 74 collinear starts. The list's distances and energies, per Mn or Co atom, are from rougher runs with fewer k-points, on the structure relaxed from parallel spins. With the full k-points, and relaxed only where that promised a gain, this state lies 6.2 meV per Mn or Co atom below parallel spins. Relaxing this order promised next to no gain, so its structure is the one to which the parallel start relaxed. The list leaves out further states, from +28 up."]}}